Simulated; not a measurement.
{"formula": "Li5SbS4", "space_group": "Immm", "property": "Bader charges", "method": {"name": "r²SCAN, with Bader's analysis of the density", "program": "our DFT code", "known_error": "In our tests on over 100 crystals, our DFT code's and VASP's mean charges of an element differed by 0.01 e in the median, and by about 0.3 e at most, in perchlorates, where our DFT code's match a calculation with all the electrons."}, "notes": ["Sites are numbered by element in the order of the structure's list, and are given only where an element's atoms differ by 0.05 e or more.", "A Bader charge is not an oxidation state: in a salt it's usually smaller, and in an alloy it also counts how the atoms share the space.", "Our own script averages the atoms' charges, and gives any maximum of the density on a bond between two like atoms of a non-metal or metalloid to those atoms.", "The values leave out spin–orbit coupling.", "The remaining notes are on the crystal's structure and ground state.", "The gap in r²SCAN is typically 20 to 30% too narrow, by our tests."], "values": {"mean_charges_e": {"Li": 0.89, "Sb": 1.27, "S": -1.42}, "charges_of_unlike_sites_e": {"S1": -1.32, "S2": -1.53}, "mean_basin_volumes_Å3": {"Li": 3.8, "Sb": 19.7, "S": 36.7}}, "structure": {"cell": {"a": 3.896, "b": 7.14, "c": 13.35}, "sites": [["Li", "2a", 0, 0, 0], ["Li", "8l", 0, 0.2095, 0.3216], ["Sb", "2d", 0.5, 0, 0.5], ["S", "4h", 0, 0.2686, 0.5], ["S", "4j", 0.5, 0, 0.2886]], "relaxed_in": "r²SCAN", "starting_structure": "a calculated one from the Alexandria database"}, "ground_state": {"method": "r²SCAN", "program": "our DFT code", "energy_above_hull_meV_per_atom": 78, "magnetic_order": "none"}, "notes_on_the_results": {"notes": ["The remaining notes are on the crystal's structure and ground state.", "Another structure of this formula, one from the Materials Project in space group Cmc2_1, lies 21 meV per atom below the crystal."]}, "run_times": {"this_property": ["Our DFT code, r²SCAN single point with Bader charges (10 atoms, 240 k-points): 19 s on 4 vCPUs (Intel Xeon)."]}}